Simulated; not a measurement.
{"material": "amorphous Mg₄₃Si₃₁Al₂₆ oxide", "family": "silicate, aluminate and oxynitride glasses", "design": {"Al": 26, "Mg": 43, "Sr": 0, "La": 0, "Y": 0, "Sc": 0, "Ta": 0, "Ti": 0, "nitrogen": 0}, "nominal_atomic_percent": {"Mg": 17.62, "Si": 12.71, "Al": 10.66, "O": 59.02}, "method": "A learned potential (a NEP fitted to r²SCAN) cooled 16 melts of about 399 atoms from 3682 K at 7 K/ps in LAMMPS. Anions were kept from pairing in the melts, and any percentage of N in the name is of the anions. The densities and neighbours are the potential's, at 300 K, over the 16 that stayed amorphous. The mean coordination counts the anions around a cation, which lie within 2.4 Å of Al, 2.7 Å of Mg and 2.1 Å of Si. The neighbours are counted in the same way. The rest are means over small cells, which the potential quenched faster. r²SCAN in the DFT code relaxed the atoms without spin, in a cell whose volume the potential had set, and HSE06 was run on the result. A gap lies between a cell's highest filled and lowest empty levels at Γ, so tail and defect states count. The formation energy is from the elements' crystals and O₂ and N₂ molecules, with no correction. The quench is many orders of magnitude faster than any real melt's, and the glass has no hydrogen or pores, so a deposited film may be denser or lighter. This composition may crystallise or unmix when it is really melted.", "check_against_measurements": {"summary": "This method's density was compared with 56 measurements on bulk silicate, aluminate and oxynitride glasses, of which 23 were new after the potential's last refit. It was 4% low on average and 11% low at worst, in the only glass with Ta, and a change between two glasses was off by 3.7% (root mean square). Only one glass had Ti, and every one with nitrogen also had Mg, Sr, Sc, Y or La. The number density is the same quantity over the known mean mass, so it has the same errors. No deposited film was compared, and nor was any gap, formation energy or coordination number.", "properties": {"density": {"bar": "met", "least_change_taken_as_resolved": "8%"}, "number density": {"bar": "met", "least_change_taken_as_resolved": "8%"}}}, "density_g_per_cm3": {"mean": 2.718, "standard_error": 0.007}, "atoms_per_nm3": {"mean": 81.172, "standard_error": 0.22}, "mean_coordination": {"mean": 4.414, "standard_error": 0.012}, "formation_energy_ev_per_atom": {"mean": -2.975, "standard_error": 0.004}, "r2scan_gap_ev": {"mean": 3.883, "standard_error": 0.166}, "hse06_gap_ev": {"mean": 4.953, "standard_error": 0.172}, "each_glass_density_g_per_cm3": [2.771, 2.729, 2.747, 2.71, 2.733, 2.68, 2.739, 2.713, 2.653, 2.746, 2.719, 2.726, 2.682, 2.723, 2.695, 2.731], "neighbours": {"Al": {"O": {"number": 4.188, "distance_angstrom": 1.792}}, "Mg": {"O": {"number": 4.845, "distance_angstrom": 2.092}}, "Si": {"O": {"number": 4.004, "distance_angstrom": 1.635}}}, "small_cells": {"asked": 6, "relaxed": 6, "with_hse06": 6, "whose_relaxation_ended_early": 0, "with_crystalline_order": 0}, "run_times": ["a learned potential's quench at 7 K/ps in LAMMPS, 4 melts to a run, 4 runs (398 to 400 atoms): 4,101 to 4,586 s each on 4 vCPUs (AMD EPYC).", "a learned potential's quench of 6 small cells in LAMMPS (78 atoms): 220 s on 4 vCPUs (AMD EPYC).", "r²SCAN relaxation, 6 runs (78 to 83 atoms): 15 to 30 s each on 16 vCPUs (AMD EPYC, Intel Xeon).", "r²SCAN single point, 6 runs (78 to 83 atoms): 6 to 9 s each on 16 vCPUs (AMD EPYC, Intel Xeon).", "HSE06 single point, 6 runs (78 to 83 atoms): 14 to 29 s each on 16 vCPUs (AMD EPYC, Intel Xeon)."]}